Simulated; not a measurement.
{"formula": "SiP", "space_group": "Cmc2_1", "property": "point defect", "of": {"defect": "N on P's site", "site": ["P", "4a", 0, 0.1138, 0.3521]}, "method": {"name": "HSE06 supercell at one k-point, with the atoms held where r²SCAN+rVV10 left them after a search in PBEsol, and corrected for its size", "program": "VASP 6.6.1, with our DFT code for the band gap and the permittivities, and pydefect 0.10.1 for the correction"}, "notes": ["VASP then ran HSE06 on one of the defect's structures and on the perfect cell, with the atoms held. Those are the states that were stable in r²SCAN or might become so, and the hybrid hasn't tested any other charge. The valence-band top is the perfect cell's highest level, moved by r²SCAN's step from its k-point to the true top, and the gap of 1.9 eV is HSE06's by our DFT code.", "An electron that might trap itself beside it wasn't sought. Only the nearest neighbours are listed, so longer bonds may be left out.", "The remaining notes are on the crystal's structure and ground state.", "The gap in r²SCAN+rVV10 is typically 20 to 30% too narrow, by our tests."], "structure": {"cell": {"a": 3.518, "b": 20.508, "c": 13.829}, "sites": [["Si", "4a", 0, 0.0599, 0], ["Si", "4a", 0, 0.1707, 0.0416], ["Si", "4a", 0, 0.202, 0.6129], ["Si", "4a", 0, 0.205, 0.4438], ["Si", "4a", 0, 0.4326, 0.9288], ["Si", "4a", 0, 0.4356, 0.0981], ["P", "4a", 0, 0.0004, 0.6401], ["P", "4a", 0, 0.1138, 0.3521], ["P", "4a", 0, 0.2311, 0.9018], ["P", "4a", 0, 0.3106, 0.6423], ["P", "4a", 0, 0.3444, 0.1897], ["P", "4a", 0, 0.4589, 0.3993]], "relaxed_in": "r²SCAN+rVV10", "starting_structure": "a measured one from the Crystallography Open Database"}, "values": {"host_band_gap_eV": 1.87, "stable_charges": [0], "transition_levels": []}, "ground_state": {"method": "r²SCAN+rVV10", "program": "our DFT code", "energy_above_hull_meV_per_atom": 0, "magnetic_order": "none"}, "notes_on_the_results": {"notes": ["Charges from +2 to −2 were calculated, in a supercell of 72 atoms whose images lie 10.6 Å apart. There, at one mean-value k-point, away from Γ, VASP relaxed 17 defect structures with PBEsol, and then, with r²SCAN+rVV10, the best at each charge that the defect held. A relaxation stops, often at its first step in the second functional, once it is predicted to gain under 4 meV more in the first or 8 meV in the second, and that gain is counted. One that runs out of steps may have up to 50 meV left. The size correction (after Kumagai and Oba) uses a static permittivity of 6.8 to 10.8 by axis. Of three sites it is on the one that is lowest at a charge of 0, by 0.16 and 0.16 eV in PBEsol. Its other charges were started only there, and on another site its levels may differ. Of the six sites that P has, only three were calculated.", "The defect is neutral at every Fermi level, with no level found in the gap. No positive state was found to be stable in the gap. No negative state was found to be stable in the gap.", "Counting from the valence-band top, the study from r²SCAN+rVV10's energies, in the same gap, has no level in the gap.", "At a charge of 0, it has 3 Si at 1.81 Å, where P had 3 Si at 2.26 Å, and lies 0.8 Å off the site."], "on_the_method": {"known_error": "This sort of defect wasn't checked systematically, but donors' levels deeper than 0.1 eV were 0.3 eV from measured ones on average, and anion vacancies' 0.5 eV."}}, "run_times": {"this_property": ["Our DFT code, r²SCAN single point (24 atoms, 20 k-points): 20 s on 4 vCPUs (AMD EPYC).", "Our DFT code, r²SCAN single point (24 atoms, 135 k-points): 18 s on 16 vCPUs (AMD EPYC).", "Our DFT code, r²SCAN single point with band energies, 3 runs (24 atoms, 20 k-points): from 9 s (bands at 15 k-points) to 26 s (bands at 67 k-points) on 16 vCPUs (AMD EPYC), summing to 50 s.", "Our DFT code, HSE06 single point with band energies (24 atoms, 40 k-points, bands at 5 k-points): 3.5 min on 32 vCPUs (AMD EPYC).", "Our DFT code, r²SCAN single point with band energies (24 atoms, 81 k-points, bands at 4 k-points): 11 s on 16 vCPUs (AMD EPYC).", "Our DFT code, r²SCAN DFPT Γ-point phonons, permittivity and Born charges with their ground state (24 atoms, 40 k-points, further k-points of its own for the field's response): 2.0 min on 16 vCPUs (AMD EPYC).", "pydefect, finite-size charge corrections, 14 runs: 2 to 3 s each on 4 vCPUs (AMD EPYC), summing to 29 s.", "Its runs, timed or not, include those on the perfect crystal, and the semilocal search for the defect's structures."]}}